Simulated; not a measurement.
{"series": "on α-cristobalite SiO₂(101) with 4.9 single silanols per nm²: first MEt₃ binds at O–H and loses Et as C₂H₆; and in this step H₂O replaces the grafted group's Et with OH, releasing C₂H₆", "what_changes": "the central atom M", "about": "These values are gathered from the members' own records, and the series may have further members that aren't given here. A pair of members is compared in the methods that have both. The methods disagree on it if two put it in opposite orders, each by more than any stated margin, and it's otherwise too close to tell if one is within that margin. Signs are counted likewise. A percentage is null where the mean size is within the margin. Agreement between methods doesn't show that they're right.", "quantities": [{"quantity": "the barrier from the lowest earlier minimum on the surface to the saddle, in eV", "methods_and_checks": ["Plane-wave PAW DFT on slabs in VASP 6.6.1, with no zero-point terms. A learned potential proposed the structures, r²SCAN+rVV10 converged them, and any other method is a single point on those. This sort of step missed our check against measurements. Against 4 measured apparent activation energies, of silanes with silica's OH and of water with Al–CH₃, with zero-point terms added, r²SCAN+rVV10 was off by 0.27 eV on average (31% of their mean size), and too low in 2. On the same structures the error was 0.26 eV (30%) in HSE06-D3(BJ), 0.28 eV (33%) in rev-vdW-DF2, 0.48 eV (56%) in RPBE. Of 5 differences over 0.3 eV between those cases, r²SCAN+rVV10 had the right sign in 3, and was off by 0.45 eV (55%) on average. One reference was measured in supercritical CO₂, and one is our slope through two measured rates. No barrier of a metal precursor, or on a nitride, was checked. As a rough test of energies, one molecule's ligand exchanges in r²SCAN+rVV10 released this share of a whole cycle's measured heat, which includes the film's condensation: 72% for Al₂O₃. These checks, and any counts of repeated searches, are from calculations in our DFT code, another code. On our DFT code's structures for 81 cases, VASP's barriers and energies differed from that code's by a mean 0.016 eV in r²SCAN+rVV10 (1.4% of their mean size), by 0.009 eV or less in HSE06-D3(BJ) and RPBE (under 1%), and by 0.031 eV in rev-vdW-DF2 (3%). In the 38 quickest of 64 cases that were repeated whole, r²SCAN+rVV10's values differed by a median 0.013 eV (1%). But three of those searches ended with another path or site, and had values up to fourfold, or 1.5 eV, apart. RPBE has no dispersion term, so can put a state that dispersion binds, as it does a large adsorbed molecule, far too high. The methods' agreement is therefore also counted without it. A value “on a cluster” is a hybrid's on the slab, corrected to the named method on a cluster that is cut from it, and so isn't independent of that hybrid's."], "members": [{"member": "B", "r²SCAN+rVV10": 1.35, "CCSD(T) on a cluster": 1.5, "HSE06-D3(BJ)": 1.36, "rev-vdW-DF2": 1.28, "RPBE": 1.25, "ωB97M-V on a cluster": 1.46}, {"member": "In", "r²SCAN+rVV10": 1.07, "CCSD(T) on a cluster": 1.32, "HSE06-D3(BJ)": 1.17, "rev-vdW-DF2": 1.03, "RPBE": 1.13, "ωB97M-V on a cluster": 1.3}], "agreement": {"margin": 0.03, "all methods but CCSD(T) on a cluster and RPBE and ωB97M-V on a cluster": {"on_each_member's_sign": {"agree": 2, "disagree": 0}, "on_each_pair's_order": {"agree": 1, "disagree": 0}}, "all methods": {"on_each_member's_sign": {"agree": 2, "disagree": 0}, "on_each_pair's_order": {"agree": 1, "disagree": 0}}, "HSE06-D3(BJ) against r²SCAN+rVV10": {"on_each_member's_sign": {"agree": 2, "disagree": 0}, "on_each_pair's_order": {"agree": 1, "disagree": 0}, "mean_difference": 0.055, "mean_absolute_difference_as_percent_of_the_mean_size": 4.5, "mean_absolute_difference_in_changes_between_members_as_percent_of_their_mean_size": 32.1}, "rev-vdW-DF2 against r²SCAN+rVV10": {"on_each_member's_sign": {"agree": 2, "disagree": 0}, "on_each_pair's_order": {"agree": 1, "disagree": 0}, "mean_difference": -0.055, "mean_absolute_difference_as_percent_of_the_mean_size": 4.5, "mean_absolute_difference_in_changes_between_members_as_percent_of_their_mean_size": 10.7}, "CCSD(T) on a cluster against r²SCAN+rVV10": {"on_each_member's_sign": {"agree": 2, "disagree": 0}, "on_each_pair's_order": {"agree": 1, "disagree": 0}, "mean_difference": 0.2, "mean_absolute_difference_as_percent_of_the_mean_size": 16.5, "mean_absolute_difference_in_changes_between_members_as_percent_of_their_mean_size": 35.7}, "RPBE against r²SCAN+rVV10": {"on_each_member's_sign": {"agree": 2, "disagree": 0}, "on_each_pair's_order": {"agree": 1, "disagree": 0}, "mean_difference": -0.02, "mean_absolute_difference_as_percent_of_the_mean_size": 6.6, "mean_absolute_difference_in_changes_between_members_as_percent_of_their_mean_size": 57.1}, "ωB97M-V on a cluster against r²SCAN+rVV10": {"on_each_member's_sign": {"agree": 2, "disagree": 0}, "on_each_pair's_order": {"agree": 1, "disagree": 0}, "mean_difference": 0.17, "mean_absolute_difference_as_percent_of_the_mean_size": 14.0, "mean_absolute_difference_in_changes_between_members_as_percent_of_their_mean_size": 42.9}}}, {"quantity": "the largest rise on the whole way from the reactants to the products, any desorption included, in eV", "methods_and_checks": ["Plane-wave PAW DFT on slabs in VASP 6.6.1, with no zero-point terms. A learned potential proposed the structures, r²SCAN+rVV10 converged them, and any other method is a single point on those. This sort of step missed our check against measurements. Against 4 measured apparent activation energies, of silanes with silica's OH and of water with Al–CH₃, with zero-point terms added, r²SCAN+rVV10 was off by 0.27 eV on average (31% of their mean size), and too low in 2. On the same structures the error was 0.26 eV (30%) in HSE06-D3(BJ), 0.28 eV (33%) in rev-vdW-DF2, 0.48 eV (56%) in RPBE. Of 5 differences over 0.3 eV between those cases, r²SCAN+rVV10 had the right sign in 3, and was off by 0.45 eV (55%) on average. One reference was measured in supercritical CO₂, and one is our slope through two measured rates. No barrier of a metal precursor, or on a nitride, was checked. As a rough test of energies, one molecule's ligand exchanges in r²SCAN+rVV10 released this share of a whole cycle's measured heat, which includes the film's condensation: 72% for Al₂O₃. These checks, and any counts of repeated searches, are from calculations in our DFT code, another code. On our DFT code's structures for 81 cases, VASP's barriers and energies differed from that code's by a mean 0.016 eV in r²SCAN+rVV10 (1.4% of their mean size), by 0.009 eV or less in HSE06-D3(BJ) and RPBE (under 1%), and by 0.031 eV in rev-vdW-DF2 (3%). In the 38 quickest of 64 cases that were repeated whole, r²SCAN+rVV10's values differed by a median 0.013 eV (1%). But three of those searches ended with another path or site, and had values up to fourfold, or 1.5 eV, apart. RPBE has no dispersion term, so can put a state that dispersion binds, as it does a large adsorbed molecule, far too high. The methods' agreement is therefore also counted without it. A value “on a cluster” is a hybrid's on the slab, corrected to the named method on a cluster that is cut from it, and so isn't independent of that hybrid's."], "members": [{"member": "B", "r²SCAN+rVV10": 1.35, "CCSD(T) on a cluster": 1.5, "HSE06-D3(BJ)": 1.36, "rev-vdW-DF2": 1.28, "RPBE": 1.25, "ωB97M-V on a cluster": 1.46}, {"member": "In", "r²SCAN+rVV10": 1.07, "CCSD(T) on a cluster": 1.32, "HSE06-D3(BJ)": 1.17, "rev-vdW-DF2": 1.03, "RPBE": 1.13, "ωB97M-V on a cluster": 1.3}], "agreement": {"margin": 0.03, "all methods but CCSD(T) on a cluster and RPBE and ωB97M-V on a cluster": {"on_each_member's_sign": {"agree": 2, "disagree": 0}, "on_each_pair's_order": {"agree": 1, "disagree": 0}}, "all methods": {"on_each_member's_sign": {"agree": 2, "disagree": 0}, "on_each_pair's_order": {"agree": 1, "disagree": 0}}, "HSE06-D3(BJ) against r²SCAN+rVV10": {"on_each_member's_sign": {"agree": 2, "disagree": 0}, "on_each_pair's_order": {"agree": 1, "disagree": 0}, "mean_difference": 0.055, "mean_absolute_difference_as_percent_of_the_mean_size": 4.5, "mean_absolute_difference_in_changes_between_members_as_percent_of_their_mean_size": 32.1}, "rev-vdW-DF2 against r²SCAN+rVV10": {"on_each_member's_sign": {"agree": 2, "disagree": 0}, "on_each_pair's_order": {"agree": 1, "disagree": 0}, "mean_difference": -0.055, "mean_absolute_difference_as_percent_of_the_mean_size": 4.5, "mean_absolute_difference_in_changes_between_members_as_percent_of_their_mean_size": 10.7}, "CCSD(T) on a cluster against r²SCAN+rVV10": {"on_each_member's_sign": {"agree": 2, "disagree": 0}, "on_each_pair's_order": {"agree": 1, "disagree": 0}, "mean_difference": 0.2, "mean_absolute_difference_as_percent_of_the_mean_size": 16.5, "mean_absolute_difference_in_changes_between_members_as_percent_of_their_mean_size": 35.7}, "RPBE against r²SCAN+rVV10": {"on_each_member's_sign": {"agree": 2, "disagree": 0}, "on_each_pair's_order": {"agree": 1, "disagree": 0}, "mean_difference": -0.02, "mean_absolute_difference_as_percent_of_the_mean_size": 6.6, "mean_absolute_difference_in_changes_between_members_as_percent_of_their_mean_size": 57.1}, "ωB97M-V on a cluster against r²SCAN+rVV10": {"on_each_member's_sign": {"agree": 2, "disagree": 0}, "on_each_pair's_order": {"agree": 1, "disagree": 0}, "mean_difference": 0.17, "mean_absolute_difference_as_percent_of_the_mean_size": 14.0, "mean_absolute_difference_in_changes_between_members_as_percent_of_their_mean_size": 42.9}}}, {"quantity": "the saddle's energy from the gas, in eV", "methods_and_checks": ["Plane-wave PAW DFT on slabs in VASP 6.6.1, with no zero-point terms. A learned potential proposed the structures, r²SCAN+rVV10 converged them, and any other method is a single point on those. This sort of step missed our check against measurements. Against 4 measured apparent activation energies, of silanes with silica's OH and of water with Al–CH₃, with zero-point terms added, r²SCAN+rVV10 was off by 0.27 eV on average (31% of their mean size), and too low in 2. On the same structures the error was 0.26 eV (30%) in HSE06-D3(BJ), 0.28 eV (33%) in rev-vdW-DF2, 0.48 eV (56%) in RPBE. Of 5 differences over 0.3 eV between those cases, r²SCAN+rVV10 had the right sign in 3, and was off by 0.45 eV (55%) on average. One reference was measured in supercritical CO₂, and one is our slope through two measured rates. No barrier of a metal precursor, or on a nitride, was checked. As a rough test of energies, one molecule's ligand exchanges in r²SCAN+rVV10 released this share of a whole cycle's measured heat, which includes the film's condensation: 72% for Al₂O₃. These checks, and any counts of repeated searches, are from calculations in our DFT code, another code. On our DFT code's structures for 81 cases, VASP's barriers and energies differed from that code's by a mean 0.016 eV in r²SCAN+rVV10 (1.4% of their mean size), by 0.009 eV or less in HSE06-D3(BJ) and RPBE (under 1%), and by 0.031 eV in rev-vdW-DF2 (3%). In the 38 quickest of 64 cases that were repeated whole, r²SCAN+rVV10's values differed by a median 0.013 eV (1%). But three of those searches ended with another path or site, and had values up to fourfold, or 1.5 eV, apart. RPBE has no dispersion term, so can put a state that dispersion binds, as it does a large adsorbed molecule, far too high. The methods' agreement is therefore also counted without it. A value “on a cluster” is a hybrid's on the slab, corrected to the named method on a cluster that is cut from it, and so isn't independent of that hybrid's."], "members": [{"member": "B", "r²SCAN+rVV10": 0.71, "CCSD(T) on a cluster": 0.93, "HSE06-D3(BJ)": 0.78, "rev-vdW-DF2": 0.7, "RPBE": 1.04, "ωB97M-V on a cluster": 0.88}, {"member": "In", "r²SCAN+rVV10": 0.28, "CCSD(T) on a cluster": 0.58, "HSE06-D3(BJ)": 0.41, "rev-vdW-DF2": 0.36, "RPBE": 0.67, "ωB97M-V on a cluster": 0.54}], "agreement": {"margin": 0.03, "all methods but CCSD(T) on a cluster and RPBE and ωB97M-V on a cluster": {"on_each_member's_sign": {"agree": 2, "disagree": 0}, "on_each_pair's_order": {"agree": 1, "disagree": 0}}, "all methods": {"on_each_member's_sign": {"agree": 2, "disagree": 0}, "on_each_pair's_order": {"agree": 1, "disagree": 0}}, "HSE06-D3(BJ) against r²SCAN+rVV10": {"on_each_member's_sign": {"agree": 2, "disagree": 0}, "on_each_pair's_order": {"agree": 1, "disagree": 0}, "mean_difference": 0.1, "mean_absolute_difference_as_percent_of_the_mean_size": 20.2, "mean_absolute_difference_in_changes_between_members_as_percent_of_their_mean_size": 14.0}, "rev-vdW-DF2 against r²SCAN+rVV10": {"on_each_member's_sign": {"agree": 2, "disagree": 0}, "on_each_pair's_order": {"agree": 1, "disagree": 0}, "mean_difference": 0.035, "mean_absolute_difference_as_percent_of_the_mean_size": 9.1, "mean_absolute_difference_in_changes_between_members_as_percent_of_their_mean_size": 20.9}, "CCSD(T) on a cluster against r²SCAN+rVV10": {"on_each_member's_sign": {"agree": 2, "disagree": 0}, "on_each_pair's_order": {"agree": 1, "disagree": 0}, "mean_difference": 0.26, "mean_absolute_difference_as_percent_of_the_mean_size": 52.5, "mean_absolute_difference_in_changes_between_members_as_percent_of_their_mean_size": 18.6}, "RPBE against r²SCAN+rVV10": {"on_each_member's_sign": {"agree": 2, "disagree": 0}, "on_each_pair's_order": {"agree": 1, "disagree": 0}, "mean_difference": 0.36, "mean_absolute_difference_as_percent_of_the_mean_size": 72.7, "mean_absolute_difference_in_changes_between_members_as_percent_of_their_mean_size": 14.0}, "ωB97M-V on a cluster against r²SCAN+rVV10": {"on_each_member's_sign": {"agree": 2, "disagree": 0}, "on_each_pair's_order": {"agree": 1, "disagree": 0}, "mean_difference": 0.215, "mean_absolute_difference_as_percent_of_the_mean_size": 43.4, "mean_absolute_difference_in_changes_between_members_as_percent_of_their_mean_size": 20.9}}}, {"quantity": "the adsorption energy, in eV", "methods_and_checks": ["Plane-wave PAW DFT on slabs in VASP 6.6.1, with no zero-point terms. A learned potential proposed the structures, r²SCAN+rVV10 converged them, and any other method is a single point on those. This sort of step missed our check against measurements. Against 4 measured apparent activation energies, of silanes with silica's OH and of water with Al–CH₃, with zero-point terms added, r²SCAN+rVV10 was off by 0.27 eV on average (31% of their mean size), and too low in 2. On the same structures the error was 0.26 eV (30%) in HSE06-D3(BJ), 0.28 eV (33%) in rev-vdW-DF2, 0.48 eV (56%) in RPBE. Of 5 differences over 0.3 eV between those cases, r²SCAN+rVV10 had the right sign in 3, and was off by 0.45 eV (55%) on average. One reference was measured in supercritical CO₂, and one is our slope through two measured rates. No barrier of a metal precursor, or on a nitride, was checked. As a rough test of energies, one molecule's ligand exchanges in r²SCAN+rVV10 released this share of a whole cycle's measured heat, which includes the film's condensation: 72% for Al₂O₃. These checks, and any counts of repeated searches, are from calculations in our DFT code, another code. On our DFT code's structures for 81 cases, VASP's barriers and energies differed from that code's by a mean 0.016 eV in r²SCAN+rVV10 (1.4% of their mean size), by 0.009 eV or less in HSE06-D3(BJ) and RPBE (under 1%), and by 0.031 eV in rev-vdW-DF2 (3%). In the 38 quickest of 64 cases that were repeated whole, r²SCAN+rVV10's values differed by a median 0.013 eV (1%). But three of those searches ended with another path or site, and had values up to fourfold, or 1.5 eV, apart. RPBE has no dispersion term, so can put a state that dispersion binds, as it does a large adsorbed molecule, far too high. The methods' agreement is therefore also counted without it. A value “on a cluster” is a hybrid's on the slab, corrected to the named method on a cluster that is cut from it, and so isn't independent of that hybrid's."], "members": [{"member": "B", "r²SCAN+rVV10": -0.63, "CCSD(T) on a cluster": -0.57, "HSE06-D3(BJ)": -0.58, "rev-vdW-DF2": -0.57, "RPBE": -0.21, "ωB97M-V on a cluster": -0.58}, {"member": "In", "note": "In its adsorbed state a bond of the surface's own has already changed.", "r²SCAN+rVV10": -0.79, "CCSD(T) on a cluster": -0.74, "HSE06-D3(BJ)": -0.76, "rev-vdW-DF2": -0.67, "RPBE": -0.47, "ωB97M-V on a cluster": -0.75}], "agreement": {"margin": 0.03, "all methods but CCSD(T) on a cluster and RPBE and ωB97M-V on a cluster": {"on_each_member's_sign": {"agree": 2, "disagree": 0}, "on_each_pair's_order": {"agree": 1, "disagree": 0}}, "all methods": {"on_each_member's_sign": {"agree": 2, "disagree": 0}, "on_each_pair's_order": {"agree": 1, "disagree": 0}}, "HSE06-D3(BJ) against r²SCAN+rVV10": {"on_each_member's_sign": {"agree": 2, "disagree": 0}, "on_each_pair's_order": {"agree": 1, "disagree": 0}, "mean_difference": 0.04, "mean_absolute_difference_as_percent_of_the_mean_size": 5.6, "mean_absolute_difference_in_changes_between_members_as_percent_of_their_mean_size": 12.5}, "rev-vdW-DF2 against r²SCAN+rVV10": {"on_each_member's_sign": {"agree": 2, "disagree": 0}, "on_each_pair's_order": {"agree": 1, "disagree": 0}, "mean_difference": 0.09, "mean_absolute_difference_as_percent_of_the_mean_size": 12.7, "mean_absolute_difference_in_changes_between_members_as_percent_of_their_mean_size": 37.5}, "CCSD(T) on a cluster against r²SCAN+rVV10": {"on_each_member's_sign": {"agree": 2, "disagree": 0}, "on_each_pair's_order": {"agree": 1, "disagree": 0}, "mean_difference": 0.055, "mean_absolute_difference_as_percent_of_the_mean_size": 7.7, "mean_absolute_difference_in_changes_between_members_as_percent_of_their_mean_size": 6.3}, "RPBE against r²SCAN+rVV10": {"on_each_member's_sign": {"agree": 2, "disagree": 0}, "on_each_pair's_order": {"agree": 1, "disagree": 0}, "mean_difference": 0.37, "mean_absolute_difference_as_percent_of_the_mean_size": 52.1, "mean_absolute_difference_in_changes_between_members_as_percent_of_their_mean_size": 62.5}, "ωB97M-V on a cluster against r²SCAN+rVV10": {"on_each_member's_sign": {"agree": 2, "disagree": 0}, "on_each_pair's_order": {"agree": 1, "disagree": 0}, "mean_difference": 0.045, "mean_absolute_difference_as_percent_of_the_mean_size": 6.3, "mean_absolute_difference_in_changes_between_members_as_percent_of_their_mean_size": 6.3}}}, {"quantity": "the reaction energy, in eV", "methods_and_checks": ["Plane-wave PAW DFT on slabs in VASP 6.6.1, with no zero-point terms. A learned potential proposed the structures, r²SCAN+rVV10 converged them, and any other method is a single point on those. This sort of step missed our check against measurements. Against 4 measured apparent activation energies, of silanes with silica's OH and of water with Al–CH₃, with zero-point terms added, r²SCAN+rVV10 was off by 0.27 eV on average (31% of their mean size), and too low in 2. On the same structures the error was 0.26 eV (30%) in HSE06-D3(BJ), 0.28 eV (33%) in rev-vdW-DF2, 0.48 eV (56%) in RPBE. Of 5 differences over 0.3 eV between those cases, r²SCAN+rVV10 had the right sign in 3, and was off by 0.45 eV (55%) on average. One reference was measured in supercritical CO₂, and one is our slope through two measured rates. No barrier of a metal precursor, or on a nitride, was checked. As a rough test of energies, one molecule's ligand exchanges in r²SCAN+rVV10 released this share of a whole cycle's measured heat, which includes the film's condensation: 72% for Al₂O₃. These checks, and any counts of repeated searches, are from calculations in our DFT code, another code. On our DFT code's structures for 81 cases, VASP's barriers and energies differed from that code's by a mean 0.016 eV in r²SCAN+rVV10 (1.4% of their mean size), by 0.009 eV or less in HSE06-D3(BJ) and RPBE (under 1%), and by 0.031 eV in rev-vdW-DF2 (3%). In the 38 quickest of 64 cases that were repeated whole, r²SCAN+rVV10's values differed by a median 0.013 eV (1%). But three of those searches ended with another path or site, and had values up to fourfold, or 1.5 eV, apart. RPBE has no dispersion term, so can put a state that dispersion binds, as it does a large adsorbed molecule, far too high. The methods' agreement is therefore also counted without it. A value “on a cluster” is a hybrid's on the slab, corrected to the named method on a cluster that is cut from it, and so isn't independent of that hybrid's."], "members": [{"member": "B", "r²SCAN+rVV10": -1.56, "HSE06-D3(BJ)": -1.46, "rev-vdW-DF2": -1.48, "RPBE": -1.62}, {"member": "In", "r²SCAN+rVV10": -0.95, "HSE06-D3(BJ)": -0.86, "rev-vdW-DF2": -0.86, "RPBE": -1.15}], "agreement": {"margin": 0.03, "all methods but RPBE": {"on_each_member's_sign": {"agree": 2, "disagree": 0}, "on_each_pair's_order": {"agree": 1, "disagree": 0}}, "all methods": {"on_each_member's_sign": {"agree": 2, "disagree": 0}, "on_each_pair's_order": {"agree": 1, "disagree": 0}}, "HSE06-D3(BJ) against r²SCAN+rVV10": {"on_each_member's_sign": {"agree": 2, "disagree": 0}, "on_each_pair's_order": {"agree": 1, "disagree": 0}, "mean_difference": 0.095, "mean_absolute_difference_as_percent_of_the_mean_size": 7.6, "mean_absolute_difference_in_changes_between_members_as_percent_of_their_mean_size": 1.6}, "rev-vdW-DF2 against r²SCAN+rVV10": {"on_each_member's_sign": {"agree": 2, "disagree": 0}, "on_each_pair's_order": {"agree": 1, "disagree": 0}, "mean_difference": 0.085, "mean_absolute_difference_as_percent_of_the_mean_size": 6.8, "mean_absolute_difference_in_changes_between_members_as_percent_of_their_mean_size": 1.6}, "RPBE against r²SCAN+rVV10": {"on_each_member's_sign": {"agree": 2, "disagree": 0}, "on_each_pair's_order": {"agree": 1, "disagree": 0}, "mean_difference": -0.13, "mean_absolute_difference_as_percent_of_the_mean_size": 10.4, "mean_absolute_difference_in_changes_between_members_as_percent_of_their_mean_size": 23.0}}}]}